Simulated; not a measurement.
{"formula": "ZrTi3Mn2", "space_group": "P4/mmm", "property": "orbital make-up of the electronic states", "method": {"name": "r²SCAN, with Löwdin's projections of the states", "program": "our DFT code", "known_error": "In our tests on 61 crystals, our DFT code and VASP agreed within 0.05 eV on a centre and 1 point on a share nine times in ten, but another choice of orbitals often changes a share by 10 to 60% of itself, and typically moves a centre by 0.1 eV, or by 0.3 for an early metal's d and 0.7 for a metal's p."}, "notes": ["Our DFT code projects the states on free atoms' orbitals, made orthogonal by Löwdin's method, and our own script averages over energy, so counts and shares are approximate.", "A shell's centre is the mean energy of the middle 80% of its filled states, over all its element's atoms, and its marks are the means around their 10% and 90% points. Its count includes its share of the bonds, so a formally empty shell has one too.", "Energies are from the Fermi level, and states are counted down to −12 eV, or −17 for Zr 4d and Ti 3d. A shell may have gaps between its marks, so its centre is a mean and needn't be a level. Weight in a distant band can pull a mark far out, and the centre too.", "Densities of states are of both spins, and are converged to about 5%, except beside narrow peaks and in dips. Those at the Fermi level are averaged over about 0.1 eV, so beside a steep edge they take in its tail.", "The rest of the states lies in shells that aren't named, such as most elements' outer s, or in no orbital, as between the atoms. Most metals' empty p shells aren't projected on, so their neighbours' counts and shares take in part of that weight.", "The remaining notes are on the crystal's structure and ground state.", "r²SCAN can give a metal moments that are too large, or that the real one lacks, and can choose the wrong order."], "caution": "The crystal's structure or ground state is in some doubt; see the notes after the results.", "values": {"filled_shells": {"Zr 4d": {"electrons_per_atom": 3.3, "centre_eV": -1.33, "lower_mark_eV": -2.9, "upper_mark_eV": -0.3}, "Ti 3d": {"electrons_per_atom": 2.9, "centre_eV": -1.64, "lower_mark_eV": -3.1, "upper_mark_eV": -0.4}, "Mn 3d": {"electrons_per_atom": 6.0, "centre_eV": -1.61, "lower_mark_eV": -2.8, "upper_mark_eV": -0.5}}, "states_at_the_fermi_level_per_eV_per_atom": 0.96, "mean_states_per_eV_per_atom_in_ranges_from_the_fermi_level": {"−1.5 to 0 eV": 1.46, "−0.3 to 0 eV": 1.0, "0 to 0.3 eV": 0.96, "0 to 1.5 eV": 0.9}, "shares_at_the_fermi_level_percent": {"Ti 3d": 34, "Mn 3d": 30, "Zr 4d": 24, "the rest": 12}, "states_at_the_fermi_level_per_eV_per_atom_of_its_element": {"Zr 4d": 1.37, "Ti 3d": 0.65, "Mn 3d": 0.87}}, "structure": {"cell": {"a": 3.024, "c": 10.24}, "sites": [["Zr", "1a", 0, 0, 0], ["Ti", "1d", 0.5, 0.5, 0.5], ["Ti", "2h", 0.5, 0.5, 0.2183], ["Mn", "2g", 0, 0, 0.3516]], "relaxed_in": "r²SCAN", "starting_structure": "a calculated one from the Alexandria database"}, "ground_state": {"method": "r²SCAN", "program": "our DFT code", "energy_above_hull_meV_per_atom": 56, "magnetic_order": "ferrimagnetic"}, "notes_on_the_results": {"notes": ["Within 1.5 eV of the Fermi level the density of states, per eV and atom and averaged over about 0.1 eV, is highest (1.88) at −1.00 eV. It stays above half of that from −2.98 to −0.08 eV, which reaches beyond those 1.5 eV. Within 1.5 eV of the Fermi level it is lowest (0.68) at +0.85 eV.", "The remaining notes are on the crystal's structure and ground state.", "In its magnetic order, a distortion shifts atoms by up to 0.02 Å, which is averaged out in the structure that is given."]}, "run_times": {"this_property": ["Our DFT code, r²SCAN single point with density of states (6 atoms, 576 k-points, 3,388-point k-mesh for the density of states, spin-polarised): 56 s on 16 vCPUs (AMD EPYC)."]}}